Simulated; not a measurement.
{"formula": "Na4Cu(P3O9)2·4H2O", "space_group": "P-1", "property": "magnetic ordering temperature, exchange couplings and magnons", "method": {"name": "r²SCAN+U (U = 3 eV on Cu) fit to collinear orders' energies, with a classical Monte Carlo", "program": "The DFT code and UppASD 6.0.2", "known_error": "Our tests had too few crystals with such spins to give its error."}, "notes": ["These values belong to the calculated collinear order, which may well not be the real one, and another order would have others.", "The couplings are from the energies of collinear orders, with the relaxed crystal held. 12 runs were made, in cells of up to 82 atoms. The k-meshes have 12 to 18 points.", "The remaining notes are on the crystal's structure and ground state.", "In our tests on ten oxides and oxychlorides of divalent Cu, the gap in r²SCAN with a U missed measured ones by 0.4 eV on average, and was from 1.0 too narrow to 0.4 too wide.", "r²SCAN+U can choose the wrong magnetic order, or give one to a crystal that really has none."], "caution": "Some of these results are doubtful; see the notes after them.", "structure": {"cell": {"a": 7.038, "b": 7.82, "c": 8.345, "alpha": 85.16, "beta": 77.88, "gamma": 82.32}, "sites": [["Na", "2i", 0.102, 0.3203, 0.5893], ["Na", "2i", 0.3471, 0.422, 0.2022], ["Cu", "1a", 0, 0, 0], ["H", "2i", 0.042, 0.5866, 0.8347], ["H", "2i", 0.0516, 0.3932, 0.892], ["H", "2i", 0.2457, 0.788, 0.8084], ["H", "2i", 0.2622, 0.7525, 0.9917], ["P", "2i", 0.2122, 0.0154, 0.2949], ["P", "2i", 0.3436, 0.7122, 0.488], ["P", "2i", 0.442, 0.2084, 0.8402], ["O", "2i", 0.013, 0.5184, 0.174], ["O", "2i", 0.0708, 0.9343, 0.2213], ["O", "2i", 0.166, 0.7914, 0.9213], ["O", "2i", 0.1746, 0.2001, 0.3296], ["O", "2i", 0.2257, 0.5848, 0.4452], ["O", "2i", 0.236, 0.906, 0.4628], ["O", "2i", 0.2347, 0.1844, 0.9067], ["O", "2i", 0.3998, 0.6993, 0.6504], ["O", "2i", 0.4296, 0.9778, 0.1836], ["O", "2i", 0.4562, 0.2799, 0.6502], ["O", "2i", 0.4617, 0.6785, 0.0734]], "relaxed_in": "r²SCAN+U (U = 3 eV on Cu)", "starting_structure": "a measured one from the Crystallography Open Database"}, "values": {"curie_temperature_K": null}, "ground_state": {"method": "r²SCAN+U", "program": "dft", "energy_above_hull_meV_per_atom": 24, "magnetic_order": "ferromagnetic", "kind_of_order_is_decided_in_this_method": false}, "notes_on_the_results": {"notes": ["The fit is too poor for any of the figures below to be given as a value. Such a misfit comes from couplings of more than two spins, from orbitals that are filled differently in different orders, or from longer couplings than could be fitted.", "They are fitted to E = −Σ J e·e over pairs of unit vectors, so a positive J favours parallel spins. There are 3 couplings, out to 8.3 Å, which take in those of longer bonds. Of the couplings, 1 is too small to tell from none, and taken as none. The fit misses the energies by 0.00 meV per spin, where those energies span 0.00 meV per spin. The spins are Cu 1.0 μB, by the orders' net moments.", "No coupling reaches 0.01 meV, so its spins are as good as free, and there are no values.", "The remaining notes are on the crystal's structure and ground state.", "The magnetic order is undecided, since the lowest states are too close to rank with confidence. The spins lie 7.0 Å or more apart and hardly couple, so they would be paramagnetic at all but the lowest temperatures."]}, "run_times": {"this_property": ["r²SCAN+U single point, 12 runs (82 atoms, spin-polarised): from 16 s (12 k-points) to 49 s (18 k-points) on 16 vCPUs (AMD EPYC), summing to 6.0 min."]}}